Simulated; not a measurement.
{"formula": "RhPd7Pt4", "space_group": "P-3m1", "property": "magnetocrystalline anisotropy and orbital moments", "method": {"name": "r²SCAN with spin–orbit coupling, in the projected form, by second variation, summed by tetrahedra", "program": "dft", "known_error": "On 20 ferromagnetic metals in our tests, given their measured structures and orders, it had the measured easy direction for 16 and the anisotropy constant within a factor of two for 10, but another order can reverse its sign. r²SCAN has no unique form for spins that can tilt. On 60 random magnets with small cells, in the DFT code but with smearing, older PAW data and coarser k-meshes, the spin–orbit part in its multicollinear form, which we trust less, differed from the projected form's by a median of 21%, and had the other sign for 6. In the projected form, second variation came within 10% of self-consistent runs for 56 of the 58 of those that had both."}, "notes": ["The anisotropy field is 2K/M, the magnetic hardness is √(K/μ₀M²), and the bound on the energy product is for a coercivity as large as that field.", "With so heavy an element, second variation can be a third off a self-consistent result.", "The anisotropy is for 0 K, and includes the dipolar energy. We haven't tested the orbital moments against measurements.", "An element's sites are numbered as they come in the structure.", "The remaining notes are on the crystal's structure and ground state.", "A non-collinear magnetic order, of which none was calculated, may be lower.", "The magnetic orders were compared without spin–orbit coupling, which is strong on Rh, and can change which is lowest.", "r²SCAN can give a metal moments that are too large, or that the real one lacks, and can choose the wrong order."], "caution": "The crystal's structure or ground state is in some doubt; see the notes after the results.", "structure": {"cell": {"a": 2.755, "c": 27.332}, "sites": [["Rh", "1a", 0, 0, 0], ["Pd", "1b", 0, 0, 0.5], ["Pd", "2c", 0, 0, 0.2496], ["Pd", "2d", "1/3", "2/3", 0.0807], ["Pd", "2d", "1/3", "2/3", 0.3323], ["Pt", "2d", "1/3", "2/3", 0.5837], ["Pt", "2d", "1/3", "2/3", 0.8347]], "relaxed_in": "r²SCAN", "starting_structure": "a calculated one from the Alexandria database"}, "values": {"anisotropy_constant_MJ_per_m3": 2.81, "anisotropy_energy_meV_per_magnetic_atom": 3.2, "easy_axis": "c", "direction_is_clear_of_the_k_point_error": true, "anisotropy_field_T": 23, "magnetic_hardness_parameter": 6.05, "bound_on_the_energy_product_kJ_per_m3": 19, "spin_magnetisation_T": 0.31, "orbital_moments_μB": {"spins along c": {"Rh": 0.083, "Pd1": 0.028, "Pd2": 0.037, "Pd3": 0.044, "Pd4": 0.038, "Pt1": 0.067, "Pt2": 0.053}, "spins along a": {"Rh": 0.092, "Pd1": -0.011, "Pd2": 0.024, "Pd3": 0.029, "Pd4": 0.019, "Pt1": 0.115, "Pt2": 0.084}}}, "ground_state": {"method": "r²SCAN", "program": "dft", "energy_above_hull_meV_per_atom": 19, "magnetic_order": "ferromagnetic", "kind_of_order_is_decided_in_this_method": false}, "notes_on_the_results": {"notes": ["Spin–orbit coupling is added to the collinear state by second variation. In r²SCAN the spin moments within atomic spheres are Rh 1.15, Pd1 0.37, Pd2 0.35, Pd3 0.46, Pd4 0.37, Pt1 0.31, Pt2 0.26 μB. The magnetic atoms are taken to be those of Rh.", "The easy axis is c. Spins at right angles to it, along a, cost 3.16 meV per magnetic atom more, so K = 2.81 MJ/m³, to within about 0.35 from the k-points and how they are summed.", "In meV per magnetic atom, the energy along a less that along c is made of +2.38 from spin–orbit coupling in second variation with smearing, +0.79 from removing the smearing and −0.01 from the dipolar fields between the atoms (without a sample's shape). Half the change in each element's spin–orbit energy is Rh +0.93, Pd −1.39, Pt +1.68. That splits what two elements cause together equally between them, and would add up to the first part if second order were exact. Here the shares add up to +1.22, which is far from it, so they are at best a rough guide to which element causes the anisotropy.", "Orbital moments are means over a site's atoms, projected on orthogonalised (Löwdin) atomic orbitals, in second variation, and positive where parallel to the atom's spin.", "The dipolar part is summed over the spin density of the run without spin–orbit coupling. It leaves out each atom's field on itself, taking an atom to be all the points that lie nearest to it.", "In its projected form, r²SCAN sees the spin density only along the direction that is being tested, so a tilt of the spins away from that direction has no exchange field.", "The finest k-mesh has 6,075 points. The directions' energies are summed on it by tetrahedra, which have no smearing but converge more slowly with the k-mesh. The density, the spin and orbital moments and the elements' shares have a Gaussian smearing of 0.1 eV. The PAW data and the cutoff, of 627 eV, are the defaults of the DFT code.", "The remaining notes are on the crystal's structure and ground state.", "The magnetic order is undecided, since the lowest states are too close to rank with confidence."]}, "run_times": {"this_property": ["r²SCAN single point (12 atoms, 225 k-points, spin-polarised): 37 s on 4 vCPUs (Intel Xeon).", "NumPy and SciPy, dipolar sum over the spin density: 6 s on 4 vCPUs (Intel Xeon).", "r²SCAN single point with force-theorem magnetic anisotropy, continued from the converged state, 2 runs (12 atoms, 225 k-points, spin-polarised): 5.5 min (1,800-point k-mesh for the non-self-consistent bands) and 11 min (6,075-point k-mesh for the non-self-consistent bands) on 4 vCPUs (Intel Xeon).", "Together these used 69 vCPU-minutes."]}}